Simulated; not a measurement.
{"material": "amorphous Ge₂₀Sb₇S₅₀Te₂₃", "nominal_atomic_percent": {"Ge": 20.0, "S": 50.0, "Sb": 7.0, "Te": 23.0}, "how_its_cells_were_made": "A learned potential (a NEP) cooled 6 melts of about 100 atoms (starting temperature 1200 K) at 0.7 K/ps, under 0.3 GPa, and another, PET-MAD, annealed them. VASP, in r²SCAN+rVV10 without spin, then relaxed each glass's atoms and volume at 0 K. The melts were cooled under a load, which was chosen to bring six trial glasses near their measured densities. So fast a quench leaves more disorder than a real glass has, and the composition may really crystallise or unmix.", "cell": "Number 5 of 6. One cell's values scatter about the glass's.", "atoms_in_the_cell": {"Ge": 20, "S": 49, "Sb": 6, "Te": 23}, "structure": {"method": "A learned potential's quench, last relaxed in r²SCAN+rVV10 by our DFT code.", "cubic_cell_side_angstrom": 14.269, "positions_angstrom": {"Ge": [[12.22, 0.2, 5.99], [2.07, 4.92, 1.91], [0.57, 1.17, 7.84], [10.09, 3.1, 4.83], [8.95, 2.92, 8.26], [12.16, 5.01, 13.47], [8.16, 8.11, 4.64], [11.96, 13.16, 3.48], [9.46, 0.64, 2.2], [10.17, 11.8, 1.04], [13.26, 2.64, 12.38], [0.47, 7.17, 14.04], [1.75, 1.96, 10.4], [5.08, 2.98, 2.58], [3.86, 10.35, 13.11], [6.76, 1.85, 0.38], [11.39, 6.38, 4.72], [3.19, 8.24, 1.62], [6.47, 9.54, 6.54], [7.68, 0.2, 8.49]], "S": [[5.84, 4.32, 4.19], [13.13, 12.52, 11.06], [2.9, 2.84, 2.13], [9.91, 7.53, 5.93], [0.6, 8.16, 12.1], [13.28, 4.73, 11.55], [10.84, 13.08, 13.65], [0.15, 4.79, 2.97], [6.39, 7.39, 5.85], [4.08, 8.24, 13.87], [13.07, 14.08, 7.98], [8.16, 7.38, 2.54], [9.95, 4.34, 9.62], [4.42, 10.36, 6.61], [12.96, 5.68, 6.1], [11.58, 1.51, 11.5], [3.71, 2.99, 10.37], [9.83, 0.88, 8.24], [9.43, 9.87, 0.2], [11.66, 0.73, 2.25], [8.63, 12.82, 2.3], [6.9, 2.29, 8.95], [10.51, 4.78, 3.41], [0.95, 1.55, 12.44], [11.96, 11.28, 2.33], [12.03, 2.43, 5.73], [0.24, 2.98, 9.12], [9.97, 4.88, 13.19], [1.39, 10.04, 4.58], [5.2, 11.74, 14.25], [1.93, 11.43, 13.37], [6.29, 3.98, 0.94], [4.27, 9.62, 2.97], [12.58, 6.86, 0.33], [7.38, 9.69, 8.54], [5.79, 0.87, 2.16], [12.5, 7.89, 3.54], [3.64, 6.31, 2.65], [2.01, 0.1, 9.18], [8.93, 1.43, 0.18], [5.88, 1.42, 12.7], [1.71, 5.3, 14.0], [12.85, 3.15, 0.24], [7.82, 10.29, 4.9], [8.81, 4.1, 6.38], [8.56, 1.79, 3.88], [13.81, 13.65, 4.59], [10.57, 13.19, 5.26], [0.97, 8.49, 1.55]], "Sb": [[3.36, 8.66, 5.13], [9.58, 2.98, 11.68], [0.24, 6.77, 4.44], [4.26, 3.34, 12.74], [8.11, 7.36, 8.99], [3.34, 13.37, 14.06]], "Te": [[7.4, 9.34, 1.36], [11.15, 8.22, 11.57], [4.37, 10.11, 10.58], [4.85, 12.83, 10.32], [5.41, 6.08, 9.61], [1.99, 13.55, 2.3], [7.57, 13.05, 10.66], [10.87, 11.85, 10.34], [11.36, 7.85, 8.94], [13.04, 11.97, 13.39], [4.45, 0.64, 5.82], [13.97, 10.04, 6.37], [1.26, 10.48, 8.55], [1.45, 1.97, 5.49], [2.42, 4.42, 6.41], [8.36, 8.31, 11.62], [11.06, 10.58, 8.01], [6.86, 13.47, 6.26], [1.47, 7.68, 8.55], [6.15, 5.39, 12.16], [5.08, 3.94, 6.44], [3.31, 12.71, 4.52], [2.74, 7.14, 10.9]]}}, "density": {"method": "The volume that VASP's r²SCAN+rVV10 gave after the learned potential's quench.", "known_error": "It was about 4% under the measured density in 32 chalcogenide glasses and films.", "g_per_cm3": 3.82}, "thermal_conductivity": {"method": "Calculated by the harmonic theory of Allen and Feldman, in r²SCAN+rVV10 without spin, by our plane-wave PAW DFT code. That relaxed the cell's atoms again at its volume, to 0.003 eV/Å, and found its force constants by perturbation theory, at 300 eV and Γ. They were interpolated to 4×4×4 wavevectors, with the long-ranged forces of the Born charges. A mode's diffusivity sums its couplings to the others by the heat flux, and we gave that sum's delta function a Gaussian's standard deviation of 0.5 meV, which is four spacings of the lower half of the modes. The modes have Bose–Einstein statistics, and the structure is frozen at every temperature. Anharmonicity, the long free paths of sound waves, any electrons' heat and a film's interfaces are left out.", "known_error": "It usually reads low, and it failed its check on changes. For about 35 chalcogenide glasses and films at room temperature, it gave a median of about 0.75 of the measured value, and 0.6 to 1.15 for eight in ten. Most bulk selenides read about 0.7, as did Ge₂Sb₂Te₅, the best-measured film, while one laboratory's films and two Te-rich glasses mostly read high. It followed the changes among bulk Ge–Ga–Se glasses, but among like tellurides it did worse than assuming none. Other temperatures are unchecked, and many such glasses soften or crystallise below 600 K.", "at_300_k_w_per_m_k": 0.143, "along_x_y_and_z_at_300_k_w_per_m_k": [0.156, 0.113, 0.161], "by_temperature_w_per_m_k": {"100 K": 0.123, "150 K": 0.133, "200 K": 0.138, "250 K": 0.141, "300 K": 0.143, "400 K": 0.145, "500 K": 0.146, "600 K": 0.147}}, "dielectric_response": {"method": "Perturbation theory in r²SCAN+rVV10 by our DFT code, on one shifted k-point, with the ions' part from the harmonic modes at Γ. One soft mode can dominate that part in a cell.", "known_error": "These weren't checked against measurements, and defect levels in a quenched cell's gap can inflate them. In 99 chalcogenide cells the electronic constant was a median 6% above that of a method in VASP, and the static one 9%. In this cell, the program warned that the k-points may be too few for this response.", "electronic_dielectric_constant": 6.75, "static_dielectric_constant": 10.9, "mean_born_charges_e": {"Ge": 2.71, "S": -1.5, "Sb": 2.63, "Te": 0.16}}, "run_times": ["r²SCAN+rVV10 relaxation, perturbation theory with a field and Allen–Feldman sums in our DFT code (98 atoms): 712 s on 16 vCPUs (AMD EPYC)."]}